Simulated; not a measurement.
{"formula": "CsAuI2", "space_group": "C2/m", "property": "Bader charges", "method": {"name": "r²SCAN+rVV10, with Bader's analysis of the density", "program": "our DFT code", "known_error": "In our tests on over 100 crystals, our DFT code's and VASP's mean charges of an element differed by 0.01 e in the median, and by about 0.3 e at most, in perchlorates, where our DFT code's match a calculation with all the electrons."}, "notes": ["A Bader charge is not an oxidation state: in a salt it's usually smaller, and in an alloy it also counts how the atoms share the space.", "Our own script averages the atoms' charges, and gives any maximum of the density on a bond between two like atoms of a non-metal or metalloid to those atoms.", "The values leave out spin–orbit coupling.", "The remaining notes are on the crystal's structure and ground state.", "In our tests on compounds of Rh, Ir, Pd, Pt or Au with oxygen or a halogen, the gap in r²SCAN+rVV10 was typically 30 to 50% narrower than HSE06's, which may itself be too wide.", "With spin–orbit coupling a gap in r²SCAN+rVV10 is usually too narrow, so it needn't be nearer the real one than the gap without."], "caution": "The crystal's structure or ground state is in some doubt; see the notes after the results.", "structure": {"cell": {"a": 6.845, "b": 6.68, "c": 7.795, "beta": 110.47}, "sites": [["Cs", "2a", 0, 0, 0], ["Au", "2c", 0, 0, 0.5], ["I", "4i", 0.3789, 0, 0.7221]], "relaxed_in": "r²SCAN+rVV10", "starting_structure": "a calculated one from the Alexandria database"}, "values": {"mean_charges_e": {"Cs": 0.82, "Au": -0.03, "I": -0.39}, "mean_basin_volumes_Å3": {"Cs": 39.4, "Au": 32.2, "I": 47.7}}, "ground_state": {"method": "r²SCAN+rVV10", "program": "our DFT code", "energy_above_hull_meV_per_atom": 97, "magnetic_order": "none"}, "notes_on_the_results": {"notes": ["The remaining notes are on the crystal's structure and ground state.", "The crystal's relaxation moved far from the starting structure.", "Another structure of this formula, one from Alexandria in space group P3_121, lies 8 meV per atom below the crystal."]}, "run_times": {"this_property": ["Our DFT code, r²SCAN+rVV10 single point with Bader charges (4 atoms, 243 k-points): 18 s on 4 vCPUs (Intel Xeon)."]}}